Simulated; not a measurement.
{"formula": "BaAg2SiTe2Se2", "space_group": "C2", "property": "effective masses", "method": {"name": "r²SCAN+rVV10 without spin–orbit coupling or phonons, as the bare bands' conductivity masses, averaged over each edge's carriers at 300 K", "program": "The DFT code and BoltzTraP2 26.3.1"}, "notes": ["A carrier's mass is the harmonic mean over directions.", "The distance to the next band is the least at one k-point, among the states within 0.1 eV of the edge.", "Coordinates of k are in the reciprocal axes of the conventional cell.", "The remaining notes are on the crystal's structure and ground state.", "r²SCAN+rVV10 puts Cu's and Ag's filled d levels too high, so such a compound's gap is typically 0.6 to 1.1 eV too narrow, and can close."], "caution": "Some of these results are doubtful; see the notes after them.", "structure": {"cell": {"a": 11.066, "b": 7.458, "c": 7.248, "beta": 129.98}, "sites": [["Ag", "4c", 0.1793, 0, 0.1977], ["Ba", "2a", 0, 0.4859, 0], ["Si", "2b", 0, 0.0245, 0.5], ["Te", "4c", 0.1539, 0.8118, 0.8509], ["Se", "4c", 0.1618, 0.195, 0.4782]], "relaxed_in": "r²SCAN+rVV10", "starting_structure": "a calculated one from the Open Quantum Materials Database"}, "values": {"electron_mass_mₑ": 0.42, "electron_masses_by_direction_mₑ": {"at 9° from the normal to the bc plane": 0.33, "at 9° from c": 0.46, "along b": 0.5}, "electron_density_of_states_mass_mₑ": 0.41, "effective_density_of_conduction_states_at_300_K_per_cm3": 6.6e+18, "conduction_bottom_at": "zone-boundary point k = (1, 0, 0)", "distance_to_the_next_conduction_band_eV": 1.51, "hole_mass_mₑ": 0.32, "hole_masses_by_direction_mₑ": {"along b": 0.28, "at 4° from c": 0.29, "at 4° from the normal to the bc plane": 0.44}, "hole_density_of_states_mass_mₑ": 0.32, "effective_density_of_valence_states_at_300_K_per_cm3": 4.5e+18, "valence_top_at": "zone-boundary point k = (1, 0, 0)", "distance_to_the_next_valence_band_eV": 1.6}, "ground_state": {"method": "r²SCAN+rVV10", "program": "dft", "energy_above_hull_meV_per_atom": 47, "magnetic_order": "none"}, "notes_on_the_results": {"notes": ["The gap of these bands, 0.35 eV, is well under HSE06's with spin–orbit coupling, 0.78, so a light band's mass is probably too light."], "on_the_method": {"known_error": "These bands' gap is far from HSE06's, which our tests don't cover, and a light band's mass can then be off by a factor of two or more."}}, "run_times": {"this_property": ["r²SCAN+rVV10 single point with band energies, 6 runs (8 atoms, 105 k-points): from 11 s (bands at 155 k-points) to 24 s (bands at 320 k-points) on 16 vCPUs (AMD EPYC), summing to 1.7 min.", "BoltzTraP2, band interpolation and Boltzmann transport (8 atoms, 2 bands, 528 irreducible k-points): 21 s on 4 vCPUs (AMD EPYC).", "Together these used 29 vCPU-minutes."]}}